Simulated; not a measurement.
{"material": "CuZn(110) on Zr-ended ZrB₂(0001) (aluminium diboride structure)", "family": "metal films on borides", "design": {"metal": "CuZn(110)", "substrate": "ZrB2(0001):Zr"}, "interface": "CuZn(110) on Zr-ended ZrB₂(0001) (aluminium diboride structure)", "metal_structure": "caesium chloride", "model": "A clean film on a clean face, at 0 K. It is strained to a common cell with at least six of its atoms to a layer, and never to a smaller one or a multiple of that, even where the two lattices match, so it usually meets the face at many different sites. The work of adhesion is the work to part them, or twice the metal's surface energy if that is less. The contact angle follows from it by the Young–Dupré equation.", "method": "r²SCAN+rVV10 with PAW at 450 eV, in the DFT code. The learned potential PET-MAD searched for the face's reconstruction and the film's placing, and DFT relaxed the lowest that it found, with the ceramic's lower half held and the film's outer layers rigid. There is no dipole correction. Each material's crystal and surface energy, and an insulator's band edges, were calculated once beforehand, and aren't among this design's timed runs.", "check_against_measurements": {"summary": "The work of adhesion was compared with published wetting, mostly read at second hand (Samsonov 1973, Passerone 2006 and 2007, and others). Nearly all is of liquid drops, whose works were divided by 0.78, the median ratio of the liquids' measured tensions to the calculated surface energies. On 18 pairs, changes were 1.21 J/m² off, against 1.36 for predicting none. All 18 were calculated to wet fully, though 13 were measured at over 90°, perhaps on oxidised faces. Each value is then twice the metal's surface energy, whatever the substrate. With one disputed pair, Cu on TiB₂, the method is no better than predicting no change. The height is unchecked. Those pairs are all on TiB₂, ZrB₂ and HfB₂, so the other borides are unchecked, as are films of Sb, Bi and compounds.", "properties": {"work of adhesion": {"bar": "missed, with an error in a change of 1.21 J/m² where at most 0.45 was allowed, and 55% of signs right where 80% were needed", "least_change_taken_as_resolved": "1.3 J/m²"}}}, "warnings": ["The film is perfectly ordered, and none of its elements is let gather at a face. Its contact angle is only formal."], "work_of_adhesion_J_per_m2": 3.23, "work_to_part_J_per_m2": 3.78, "work_to_part_before_sides_relax_J_per_m2": 3.91, "work_to_part_by_PET_MAD_J_per_m2": 3.21, "given_back_as_sides_relax_J_per_m2": {"film": 0.12, "ceramic": 0.01}, "contact_angle_degrees": 0, "metal_surface_energy_J_per_m2": 1.61, "ceramic_surface_energy_mean_of_both_faces_J_per_m2": 4.35, "first_layer_above_highest_ceramic_atom_angstrom": 2.39, "first_layer_to_nearest_ceramic_atom": {"Cu–B": {"least_angstrom": 4.17, "mean_angstrom": 4.35, "film_atoms": 6, "film_atoms_near_the_least": 5, "near_means_within_angstrom": 0.35}, "Cu–Zr": {"least_angstrom": 2.66, "mean_angstrom": 2.72, "film_atoms": 6, "film_atoms_near_the_least": 6, "near_means_within_angstrom": 0.35}, "Zn–B": {"least_angstrom": 4.1, "mean_angstrom": 4.14, "film_atoms": 6, "film_atoms_near_the_least": 6, "near_means_within_angstrom": 0.35}, "Zn–Zr": {"least_angstrom": 2.81, "mean_angstrom": 2.86, "film_atoms": 6, "film_atoms_near_the_least": 6, "near_means_within_angstrom": 0.35}}, "in_the_top_angstrom_of_a_cell_of_the_bare_face": "1 Zr", "area_angstrom2": 69.4, "film_principal_strains": [0.0264, -0.0572], "angle_as_laid_between_film_shortest_in_plane_bond_and_face_shortest_repeat_degrees": 27.0, "k_mesh": [5, 2, 1], "crystals": ["CuZn is indexed in Pm-3m, with a = 2.906 Å, as DFT relaxed it. It started from the Crystallography Open Database's entry 9008814, which PET-MAD relaxed first."], "structure_relaxed_by_PET_MAD": {"cell_angstrom": [[-0.0, 5.48, 0.0], [-12.656, 0.0, 0.0], [0.0, 0.0, 28.557]], "elements": ["B", "B", "B", "B", "B", "B", "B", "B", "B", "B", "B", "B", "B", "B", "B", "B", "Zr", "Zr", "Zr", "Zr", "Zr", "Zr", "Zr", "Zr", "B", "B", "B", "B", "B", "B", "B", "B", "B", "B", "B", "B", "B", "B", "B", "B", "Zr", "Zr", "Zr", "Zr", "Zr", "Zr", "Zr", "Zr", "B", "B", "B", "B", "B", "B", "B", "B", "B", "B", "B", "B", "B", "B", "B", "B", "Zr", "Zr", "Zr", "Zr", "Zr", "Zr", "Zr", "Zr", "Zn", "Zn", "Zn", "Zn", "Zn", "Zn", "Cu", "Cu", "Cu", "Cu", "Cu", "Cu", "Zn", "Zn", "Zn", "Zn", "Zn", "Zn", "Cu", "Cu", "Cu", "Cu", "Cu", "Cu", "Zn", "Zn", "Zn", "Zn", "Zn", "Zn", "Cu", "Cu", "Cu", "Cu", "Cu", "Cu", "Zn", "Zn", "Zn", "Zn", "Zn", "Zn", "Cu", "Cu", "Cu", "Cu", "Cu", "Cu"], "positions_angstrom": [[-9.491, 1.827, 5.5], [-11.073, 4.567, 5.5], [-6.327, 1.827, 5.5], [-7.909, 4.567, 5.5], [-3.163, 1.827, 5.5], [-4.745, 4.567, 5.5], [-12.654, 1.827, 5.5], [-1.581, 4.567, 5.5], [-7.91, 0.914, 5.5], [-9.492, 3.654, 5.5], [-4.747, 0.914, 5.5], [-6.328, 3.654, 5.5], [-1.583, 0.914, 5.5], [-3.165, 3.654, 5.5], [-11.074, 0.914, 5.5], [-0.001, 3.654, 5.5], [-9.492, 0.0, 7.142], [-11.074, 2.74, 7.142], [-6.328, 0.0, 7.142], [-7.91, 2.74, 7.142], [-3.164, 0.0, 7.142], [-4.746, 2.74, 7.142], [-12.656, 0.0, 7.142], [-1.582, 2.74, 7.142], [-9.492, 1.827, 8.954], [-11.074, 4.567, 8.954], [-6.328, 1.827, 8.954], [-7.91, 4.567, 8.954], [-3.164, 1.827, 8.954], [-4.746, 4.567, 8.954], [-0.0, 1.827, 8.954], [-1.582, 4.567, 8.954], [-7.91, 0.913, 8.954], [-9.492, 3.653, 8.954], [-4.746, 0.913, 8.954], [-6.328, 3.653, 8.954], [-1.582, 0.913, 8.954], [-3.164, 3.653, 8.954], [-11.074, 0.913, 8.954], [0.0, 3.653, 8.954], [-9.491, 0.001, 10.733], [-11.074, 2.741, 10.73], [-6.328, 0.001, 10.734], [-7.909, 2.741, 10.733], [-3.165, 0.002, 10.734], [-4.746, 2.741, 10.736], [-0.001, 0.001, 10.733], [-1.583, 2.741, 10.733], [-9.491, 1.826, 12.511], [-11.074, 4.568, 12.51], [-6.325, 1.83, 12.518], [-7.915, 4.57, 12.515], [-3.167, 1.83, 12.518], [-4.746, 4.564, 12.519], [-12.658, 1.826, 12.512], [-1.578, 4.569, 12.514], [-7.912, 0.915, 12.515], [-9.493, 3.658, 12.513], [-4.745, 0.92, 12.521], [-6.326, 3.651, 12.515], [-1.58, 0.915, 12.515], [-3.165, 3.651, 12.515], [-11.073, 0.911, 12.507], [0.001, 3.658, 12.514], [-9.512, 0.01, 14.252], [-11.072, 2.727, 14.197], [-6.329, -0.006, 14.201], [-7.909, 2.745, 14.21], [-3.159, -0.007, 14.2], [-4.742, 2.751, 14.288], [0.022, 0.009, 14.248], [-1.583, 2.746, 14.215], [-6.944, 6.784, 16.637], [-2.627, 6.805, 16.64], [-11.097, 6.617, 16.614], [-6.791, 9.406, 16.623], [-2.771, 9.388, 16.621], [-11.114, 9.594, 16.646], [-9.132, 8.099, 16.687], [-4.799, 7.967, 17.014], [-0.415, 8.084, 16.703], [-8.833, 5.244, 16.863], [-4.769, 5.413, 16.625], [-0.747, 5.258, 16.843], [-9.034, 6.713, 18.866], [-4.819, 6.623, 18.967], [-0.595, 6.712, 18.87], [-9.041, 9.401, 18.914], [-4.814, 9.485, 18.894], [-0.592, 9.404, 18.905], [-6.911, 8.07, 18.841], [-2.738, 8.066, 18.852], [-11.149, 8.063, 18.763], [-6.955, 5.322, 18.806], [-2.689, 5.326, 18.792], [-11.153, 5.337, 18.866], [-6.688, 6.687, 21.002], [-2.469, 6.687, 21.002], [-10.906, 6.687, 21.002], [-6.688, 9.427, 21.002], [-2.469, 9.427, 21.002], [-10.906, 9.427, 21.002], [-8.797, 8.057, 21.002], [-4.579, 8.057, 21.002], [-0.36, 8.057, 21.002], [-8.797, 5.317, 21.002], [-4.579, 5.317, 21.002], [-0.36, 5.317, 21.002], [-8.797, 6.687, 23.057], [-4.579, 6.687, 23.057], [-0.36, 6.687, 23.057], [-8.797, 9.427, 23.057], [-4.579, 9.427, 23.057], [-0.36, 9.427, 23.057], [-6.688, 8.057, 23.057], [-2.469, 8.057, 23.057], [-10.906, 8.057, 23.057], [-6.688, 5.317, 23.057], [-2.469, 5.317, 23.057], [-10.906, 5.317, 23.057]]}, "structure_relaxed_by_DFT": {"cell_angstrom": [[-0.0, 5.48, 0.0], [-12.656, 0.0, 0.0], [0.0, 0.0, 28.557]], "elements": ["B", "B", "B", "B", "B", "B", "B", "B", "B", "B", "B", "B", "B", "B", "B", "B", "Zr", "Zr", "Zr", "Zr", "Zr", "Zr", "Zr", "Zr", "B", "B", "B", "B", "B", "B", "B", "B", "B", "B", "B", "B", "B", "B", "B", "B", "Zr", "Zr", "Zr", "Zr", "Zr", "Zr", "Zr", "Zr", "B", "B", "B", "B", "B", "B", "B", "B", "B", "B", "B", "B", "B", "B", "B", "B", "Zr", "Zr", "Zr", "Zr", "Zr", "Zr", "Zr", "Zr", "Zn", "Zn", "Zn", "Zn", "Zn", "Zn", "Cu", "Cu", "Cu", "Cu", "Cu", "Cu", "Zn", "Zn", "Zn", "Zn", "Zn", "Zn", "Cu", "Cu", "Cu", "Cu", "Cu", "Cu", "Zn", "Zn", "Zn", "Zn", "Zn", "Zn", "Cu", "Cu", "Cu", "Cu", "Cu", "Cu", "Zn", "Zn", "Zn", "Zn", "Zn", "Zn", "Cu", "Cu", "Cu", "Cu", "Cu", "Cu"], "positions_angstrom": [[-9.491, 1.827, 5.5], [-11.073, 4.567, 5.5], [-6.327, 1.827, 5.5], [-7.909, 4.567, 5.5], [-3.163, 1.827, 5.5], [-4.745, 4.567, 5.5], [-12.654, 1.827, 5.5], [-1.581, 4.567, 5.5], [-7.91, 0.914, 5.5], [-9.492, 3.654, 5.5], [-4.747, 0.914, 5.5], [-6.328, 3.654, 5.5], [-1.583, 0.914, 5.5], [-3.165, 3.654, 5.5], [-11.074, 0.914, 5.5], [-0.001, 3.654, 5.5], [-9.492, 0.0, 7.142], [-11.074, 2.74, 7.142], [-6.328, 0.0, 7.142], [-7.91, 2.74, 7.142], [-3.164, 0.0, 7.142], [-4.746, 2.74, 7.142], [-12.656, 0.0, 7.142], [-1.582, 2.74, 7.142], [-9.492, 1.827, 8.954], [-11.074, 4.567, 8.954], [-6.328, 1.827, 8.954], [-7.91, 4.567, 8.954], [-3.164, 1.827, 8.954], [-4.746, 4.567, 8.954], [0.0, 1.827, 8.954], [-1.582, 4.567, 8.954], [-7.91, 0.913, 8.954], [-9.492, 3.653, 8.954], [-4.746, 0.913, 8.954], [-6.328, 3.653, 8.954], [-1.582, 0.913, 8.954], [-3.164, 3.653, 8.954], [-11.074, 0.913, 8.954], [0.0, 3.653, 8.954], [-9.492, -0.0, 10.738], [-11.074, 2.741, 10.738], [-6.327, 0.0, 10.738], [-7.91, 2.74, 10.737], [-3.165, 0.0, 10.738], [-4.746, 2.739, 10.74], [-0.0, -0.0, 10.738], [-1.582, 2.74, 10.737], [-9.49, 1.825, 12.505], [-11.074, 4.567, 12.508], [-6.323, 1.828, 12.509], [-7.913, 4.568, 12.506], [-3.169, 1.828, 12.509], [-4.746, 4.561, 12.508], [-12.657, 1.825, 12.505], [-1.578, 4.568, 12.506], [-7.911, 0.912, 12.506], [-9.492, 3.657, 12.508], [-4.746, 0.919, 12.511], [-6.324, 3.65, 12.506], [-1.58, 0.912, 12.506], [-3.168, 3.65, 12.506], [-11.074, 0.911, 12.503], [-0.0, 3.656, 12.508], [-9.508, 0.011, 14.235], [-11.074, 2.727, 14.187], [-6.324, -0.009, 14.186], [-7.907, 2.74, 14.194], [-3.166, -0.01, 14.186], [-4.745, 2.75, 14.274], [0.016, 0.009, 14.232], [-1.588, 2.741, 14.194], [-6.943, 6.785, 16.614], [-2.616, 6.807, 16.615], [-11.096, 6.611, 16.596], [-6.788, 9.402, 16.6], [-2.761, 9.388, 16.597], [-11.104, 9.599, 16.624], [-9.144, 8.092, 16.63], [-4.79, 7.953, 16.919], [-0.386, 8.088, 16.621], [-8.818, 5.245, 16.788], [-4.762, 5.391, 16.595], [-0.744, 5.259, 16.777], [-9.084, 6.702, 18.796], [-4.87, 6.63, 18.893], [-0.646, 6.719, 18.795], [-9.092, 9.409, 18.841], [-4.862, 9.476, 18.813], [-0.647, 9.397, 18.832], [-6.976, 8.076, 18.794], [-2.787, 8.071, 18.811], [-11.192, 8.069, 18.721], [-6.991, 5.325, 18.76], [-2.746, 5.332, 18.735], [-11.22, 5.338, 18.817], [-6.667, 6.691, 20.908], [-2.448, 6.691, 20.908], [-10.886, 6.691, 20.908], [-6.667, 9.431, 20.908], [-2.448, 9.431, 20.908], [-10.886, 9.431, 20.908], [-8.776, 8.061, 20.908], [-4.558, 8.061, 20.908], [-0.339, 8.061, 20.908], [-8.776, 5.321, 20.908], [-4.558, 5.321, 20.908], [-0.339, 5.321, 20.908], [-8.776, 6.691, 22.964], [-4.558, 6.691, 22.964], [-0.339, 6.691, 22.964], [-8.776, 9.431, 22.964], [-4.558, 9.431, 22.964], [-0.339, 9.431, 22.964], [-6.667, 8.061, 22.964], [-2.448, 8.061, 22.964], [-10.886, 8.061, 22.964], [-6.667, 5.321, 22.964], [-2.448, 5.321, 22.964], [-10.886, 5.321, 22.964]]}, "work_of_adhesion_is_capped": "The calculated work to part is larger than the metal's own work of cohesion, so the work of adhesion is the latter. The work to part is the interface's, and a margin of under about 0.1 J/m² doesn't settle which would break first.", "run_times": ["search of a film's placings with PET-MAD (120 atoms): 70 s on 16 vCPUs (AMD EPYC).", "r²SCAN+rVV10 relaxation of a slab, 5 runs (48 to 120 atoms): 58 to 481 s each on 16 vCPUs (Intel Xeon)."]}